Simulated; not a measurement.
{"formula": "Sc4CoIr", "space_group": "C2/c", "property": "orbital make-up of the electronic states", "method": {"name": "r²SCAN, with Löwdin's projections of the states", "program": "our DFT code", "known_error": "In our tests on 61 crystals, our DFT code and VASP agreed within 0.05 eV on a centre and 1 point on a share nine times in ten, but another choice of orbitals often changes a share by 10 to 60% of itself, and typically moves a centre by 0.1 eV, or by 0.3 for an early metal's d and 0.7 for a metal's p."}, "notes": ["Our DFT code projects the states on free atoms' orbitals, made orthogonal by Löwdin's method, and our own script averages over energy, so counts and shares are approximate.", "A shell's centre is the mean energy of the middle 80% of its filled states, over all its element's atoms, and its marks are the means around their 10% and 90% points. Its count includes its share of the bonds, so a formally empty shell has one too.", "Energies are from the Fermi level, and states are counted down to −12 eV, or −17 for Sc 3d. A shell may have gaps between its marks, so its centre is a mean and needn't be a level. Weight in a distant band can pull a mark far out, and the centre too.", "Densities of states are of both spins, and are converged to about 5%, except beside narrow peaks and in dips. Those at the Fermi level are averaged over about 0.1 eV, so beside a steep edge they take in its tail.", "The rest of the states lies in shells that aren't named, such as most elements' outer s, or in no orbital, as between the atoms. Most metals' empty p shells aren't projected on, so their neighbours' counts and shares take in part of that weight.", "The d shell of Sc is wide enough to take in part of the neighbours' states, so its weight in the filled states and at the Fermi level can be too high.", "These states are calculated without spin–orbit coupling, which would split Ir 5d.", "The remaining notes are on the crystal's structure and ground state.", "r²SCAN puts the magnetic metals Cr, Fe and Co too low in energy beside many of their compounds, so one that has been made can seem unstable, most of all where that element is among its competing phases.", "r²SCAN can give a metal moments that are too large, or that the real one lacks, and can choose the wrong order."], "structure": {"cell": {"a": 8.19, "b": 12.023, "c": 5.627, "beta": 121.64}, "sites": [["Sc", "8f", 0.126, 0.1755, 0.0938], ["Sc", "8f", 0.1994, 0.4381, 0.2784], ["Co", "4e", 0, 0.0018, 0.25], ["Ir", "4e", 0, 0.6391, 0.25]], "relaxed_in": "r²SCAN", "starting_structure": "a calculated one from the Alexandria database"}, "values": {"filled_shells": {"Sc 3d": {"electrons_per_atom": 1.8, "centre_eV": -1.93, "lower_mark_eV": -3.6, "upper_mark_eV": -0.3}, "Co 3d": {"electrons_per_atom": 8.0, "centre_eV": -1.85, "lower_mark_eV": -2.6, "upper_mark_eV": -1.0}, "Ir 5d": {"electrons_per_atom": 8.2, "centre_eV": -3.04, "lower_mark_eV": -3.6, "upper_mark_eV": -2.0}}, "states_at_the_fermi_level_per_eV_per_atom": 0.63, "mean_states_per_eV_per_atom_in_ranges_from_the_fermi_level": {"−1.5 to 0 eV": 0.75, "−0.3 to 0 eV": 0.61, "0 to 0.3 eV": 0.79, "0 to 1.5 eV": 1.13}, "shares_at_the_fermi_level_percent": {"Sc 3d": 65, "Co 3d": 6, "Ir 5d": 5, "the rest": 23}, "states_at_the_fermi_level_per_eV_per_atom_of_its_element": {"Sc 3d": 0.62, "Co 3d": 0.24, "Ir 5d": 0.21}}, "ground_state": {"method": "r²SCAN", "program": "our DFT code", "energy_above_hull_meV_per_atom": 79, "magnetic_order": "antiferromagnetic"}, "notes_on_the_results": {"notes": ["Within 1.5 eV of the Fermi level the density of states, per eV and atom and averaged over about 0.1 eV, is highest (1.37) at +1.35 eV. Within 1.5 eV of the Fermi level it is lowest (0.49) at −0.70 eV."]}, "run_times": {"this_property": ["Our DFT code, r²SCAN single point with density of states, 2 runs (24 atoms, 105 k-points, 720-point k-mesh for the density of states, spin-polarised): 5.6 to 12 min each on 16 vCPUs (AMD EPYC)."]}}